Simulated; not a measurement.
{"formula": "W2MoAl", "space_group": "P4_2/mmc", "property": "Bader charges", "method": {"name": "r²SCAN, with Bader's analysis of the density", "program": "our DFT code", "known_error": "In our tests on over 100 crystals, our DFT code's and VASP's mean charges of an element differed by 0.01 e in the median, and by about 0.3 e at most, in perchlorates, where our DFT code's match a calculation with all the electrons."}, "notes": ["A Bader charge is not an oxidation state: in a salt it's usually smaller, and in an alloy it also counts how the atoms share the space.", "Our own script averages the atoms' charges, and gives any maximum of the density on a bond between two like atoms of a non-metal or metalloid to those atoms.", "Electrons between the atoms, as in an electride, count as an atom's unless the density has a maximum there.", "The values leave out spin–orbit coupling."], "values": {"mean_charges_e": {"W": -0.67, "Mo": -0.2, "Al": 1.54}, "mean_basin_volumes_Å3": {"W": 18.9, "Mo": 16.6, "Al": 6.9}}, "structure": {"cell": {"a": 4.987, "c": 4.917}, "sites": [["W", "4j", 0.2495, 0, 0], ["Mo", "2f", 0.5, 0.5, 0.25], ["Al", "2c", 0, 0.5, 0]], "relaxed_in": "r²SCAN", "starting_structure": "a calculated one from the Open Quantum Materials Database"}, "ground_state": {"method": "r²SCAN", "program": "our DFT code", "energy_above_hull_meV_per_atom": 19, "magnetic_order": "none"}, "run_times": {"this_property": ["Our DFT code, r²SCAN single point with Bader charges (8 atoms, 686 k-points): 21 s on 4 vCPUs (AMD EPYC)."]}}